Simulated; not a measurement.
{"formula": "BaZnAl", "space_group": "Cmcm", "property": "electric field gradients and quadrupole couplings", "method": {"name": "r²SCAN+rVV10", "program": "dft", "known_error": "In our tests on 74 crystals, 83 quadrupole couplings of various elements lay typically 10% from the measured ones, and within 25% four times in five, though small ones can be far off."}, "notes": ["The gradients are for atoms at rest. Vzz is the tensor's principal value of largest size. A coupling is the size of eQVzz/h, for the isotope's tabulated quadrupole moment Q (Stone, IAEA, INDC(NDS)-0833, 2021)."], "caution": "Some of these results are doubtful; see the notes after them.", "values": {"sites": {"Ba": {"Vzz_1e21_V_per_m2": 2.98, "asymmetry": 0.76, "isotope": "137Ba", "quadrupole_coupling_size_MHz": 17.0, "highest_NQR_line_MHz": 9.28}, "Zn": {"Vzz_1e21_V_per_m2": 2.18, "asymmetry": 0.1, "isotope": "67Zn", "quadrupole_coupling_size_MHz": 6.43, "highest_NQR_line_MHz": 1.92}, "Al": {"Vzz_1e21_V_per_m2": -0.95, "asymmetry": 0.07, "Vzz_axis": "along b", "isotope": "27Al", "quadrupole_coupling_size_MHz": 3.36, "highest_NQR_line_MHz": 1.01}}}, "structure": {"cell": {"a": 4.279, "b": 20.033, "c": 4.297}, "sites": [["Ba", "4c", 0, 0.1043, 0.25], ["Zn", "4c", 0, 0.3232, 0.25], ["Al", "4c", 0, 0.7501, 0.25]], "relaxed_in": "r²SCAN+rVV10", "starting_structure": "a calculated one from the Alexandria database"}, "ground_state": {"method": "r²SCAN+rVV10", "program": "dft", "energy_above_hull_meV_per_atom": 52, "magnetic_order": "none"}, "notes_on_the_results": {"notes": ["By Löwdin's projections, Al's p orbital along the axis of Vzz holds 0.97 electrons, and the two across it 0.81 each on average. These counts move charge from anions to cations, so they compare only between sites with like neighbours, and to about 0.03 electron. In our tests an imbalance of under 0.2 electron followed the gradient poorly.", "At Ba and Zn, a coarser mesh of k-points may change the gradient by up to a quarter, or by 0.04 × 10²¹ V/m² where it is small."]}, "run_times": {"this_property": ["r²SCAN+rVV10 single point with electric field gradients, 2 runs (6 atoms): 11 s (1,200 k-points) and 15 s (2,080 k-points) on 16 vCPUs (AMD EPYC).", "r²SCAN+rVV10 single point (6 atoms, 560 k-points): 22 s on 4 vCPUs (AMD EPYC).", "Together these used 8.4 vCPU-minutes."]}}